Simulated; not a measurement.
{"formula": "InSnSeI", "space_group": "P3m1", "property": "relaxed structure and formation energy", "method": {"name": "r²SCAN+rVV10", "program": "our DFT code"}, "notes": ["A learned potential took the relaxation's first steps, and DFT finished it. No distortion of lower symmetry was looked for, except any that an order of spins or orbitals brings, so the crystal may be unstable against one.", "The values with spin–orbit coupling rest on a further run, with no atom moved. All the others leave it out. In our tests on six compounds, our DFT code and VASP differed by 0.01 eV per atom on average in the coupling's effect on the formation energy.", "The hull is built from a list of measured and predicted phases of these elements, in the same method. Most of those were relaxed by a learned potential and then loosely by DFT, which in a few left the potential's cell as it was.", "Our list of phases has no other structure of this formula, so none was compared."], "caution": "Some of these results are doubtful; see the notes after them.", "values": {"formation_energy_eV_per_atom": -0.398, "energy_above_hull_meV_per_atom": 134, "cohesive_energy_eV_per_atom": 2.96, "band_gap_eV": 0.0, "states_at_fermi_level_per_eV_per_atom": 0.03, "unenhanced_sommerfeld_coefficient_mJ_per_K2_per_mol_of_atoms": 0.06, "density_g_per_cm3": 5.5, "volume_Å3_per_atom": 33.15, "magnetic_order": "none", "formation_energy_with_spin_orbit_eV_per_atom": -0.385, "band_gap_with_spin_orbit_eV": 0.0, "states_at_fermi_level_with_spin_orbit_per_eV_per_atom": 0.03, "dimensions_of_bonding": 3, "is_polar": true, "nearest_neighbours_Å": {"Sn–Se": 2.85, "In–I": 3.31}, "neighbours": {"In": "3 I at 3.31 Å and 3 Se at 3.40 Å", "Sn": "3 Se at 2.85 Å and 3 I at 3.52 Å", "Se": "3 Sn at 2.85 Å and 3 In at 3.40 Å", "I": "3 In at 3.31 Å and 3 Sn at 3.52 Å"}, "shortest_distances_of_other_pairs_Å": {"In–Sn": 3.87}, "lowest_mixture_of_other_formulas": [{"formula": "In4SnSe4", "space_group": "Pa-3", "share_of_atoms": 0.562, "formation_energy_eV_per_atom": -0.598, "structure_is_from": "the Materials Project"}, {"formula": "SnI2", "space_group": "P3m1", "share_of_atoms": 0.375, "formation_energy_eV_per_atom": -0.523, "structure_is_by_analogy": true}, {"formula": "Sn", "share_of_atoms": 0.062}], "energy_above_that_mixture_meV_per_atom": 134}, "structure": {"cell": {"a": 4.2, "c": 8.681}, "sites": [["In", "1a", 0, 0, 0], ["Sn", "1a", 0, 0, 0.4464], ["Se", "1b", "1/3", "2/3", 0.2743], ["I", "1c", "2/3", "1/3", 0.741]], "relaxed_in": "r²SCAN+rVV10", "before_relaxation": {"source": "a calculated one from the Alexandria database", "space_group": "P3m1", "cell": {"a": 4.317, "c": 8.545}, "sites": [["In", "1a", 0, 0, 0], ["Sn", "1a", 0, 0, 0.4415], ["Se", "1b", "1/3", "2/3", 0.2652], ["I", "1c", "2/3", "1/3", 0.7256]]}}, "notes_on_the_results": {"notes": ["The states at the Fermi level are averaged over about 0.1 eV. Its bands overlap so little that this average may be what gives it most of them, so they and the Sommerfeld coefficient are only rough.", "Through its 3 Se and 3 I, In shares faces with 2 Sn, edges with 6 In, and corners with 12 Sn. Through its 3 Se and 3 I, Sn shares faces with 2 In, edges with 6 Sn, and corners with 12 In.", "The formation energy is relative to fcc In, grey Sn, trigonal Se and solid I₂.", "No moments survive from a start with parallel spins.", "Any gap is under 0.05 eV, as the valence and conduction bands touch or nearly do.", "With spin–orbit coupling it has no gap, as the valence and conduction bands overlap by at least 0.10 eV. Without it there is none, as they touch.", "Its bands, in r²SCAN+rVV10, touch or overlap only slightly, and that functional can close a real gap."], "on_the_method": {"known_error": "On compounds with a large volume per atom in our tests, it missed measured formation enthalpies by 0.06 eV per atom and volumes by 1.7% on average. Its competing phases and elements may have used any of our builds. Put on one zero, their energies agreed within 0.13 meV per atom in nine of ten, but about one magnetic run in fifty ended in another state."}}, "run_times": {"relaxation_and_ground_state": ["The learned potential PET-MAD, first guess at the structure, which DFT may not use (4 atoms): 13 s on 4 vCPUs (AMD EPYC).", "Our DFT code, r²SCAN+rVV10 single point, 3 runs (4 atoms): from 5 s (108 k-points, light settings) to 9 s (81 k-points, spin-polarised) on 4 vCPUs (Intel Xeon), summing to 22 s.", "Our DFT code, r²SCAN+rVV10 relaxation, 2 runs (4 atoms): 15 s (375 k-points, 3 steps) and 25 s (196 k-points, 10 steps) on 4 vCPUs (Intel Xeon).", "Our DFT code, r²SCAN+rVV10 single point with band energies, 3 runs (4 atoms, 243 k-points): from 10 s (bands at 28 k-points) to 18 s (bands at 111 k-points) on 4 vCPUs (Intel Xeon), summing to 38 s.", "Our DFT code, r²SCAN+rVV10 single point with band energies (4 atoms, 243 k-points, bands at 583 k-points): 13 s on 16 vCPUs (Intel Xeon).", "Our DFT code, r²SCAN+rVV10 single point with density of states (4 atoms, 1,125 k-points): 36 s on 4 vCPUs (Intel Xeon).", "Our DFT code, r²SCAN+rVV10+SOC single point with density of states (4 atoms, 1,125 k-points): 82 s on 16 vCPUs (Intel Xeon).", "Our DFT code, r²SCAN+rVV10+SOC single point with band energies (4 atoms, 1,125 k-points, bands at 11 k-points): 30 s on 16 vCPUs (Intel Xeon).", "Together these used 43 vCPU-minutes."]}}